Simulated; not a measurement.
{"formula": "V3SeI3Br4", "space_group": "P1", "property": "Bader charges", "method": {"name": "r²SCAN+U+rVV10 (U = 1 eV on V), with Bader's analysis of the density", "program": "our DFT code", "known_error": "In our tests on over 100 crystals, our DFT code's and VASP's mean charges of an element differed by 0.01 e in the median, and by about 0.3 e at most, in perchlorates, where our DFT code's match a calculation with all the electrons."}, "notes": ["Sites are numbered by element in the order of the structure's list, and are given only where an element's atoms differ by 0.05 e or more.", "A Bader charge is not an oxidation state: in a salt it's usually smaller, and in an alloy it also counts how the atoms share the space.", "Our own script averages the atoms' charges, and gives any maximum of the density on a bond between two like atoms of a non-metal or metalloid to those atoms.", "The values leave out spin–orbit coupling.", "The remaining notes are on the crystal's structure and ground state.", "In our tests on five chlorides and bromides, the gap in r²SCAN with a U was up to 1.5 eV too narrow.", "With spin–orbit coupling a gap in r²SCAN+U+rVV10 is usually too narrow, so it needn't be nearer the real one than the gap without.", "r²SCAN+U+rVV10 can choose the wrong magnetic order, or give one to a crystal that really has none.", "With a U, an order of the d orbitals can distort a crystal far more than it really does."], "structure": {"cell": {"a": 6.319, "b": 7.522, "c": 7.617, "alpha": 60.67, "beta": 89.56, "gamma": 89.44}, "sites": [["V", "1a", 0, 0, 0], ["V", "1a", 0.0011, 0.4642, 0.995], ["V", "1a", 0.9978, 0.9872, 0.4786], ["Se", "1a", 0.7713, 0.1423, 0.1621], ["I", "1a", 0.7474, 0.1512, 0.6548], ["I", "1a", 0.7507, 0.6497, 0.1526], ["I", "1a", 0.7535, 0.6447, 0.6575], ["Br", "1a", 0.2228, 0.8131, 0.8268], ["Br", "1a", 0.2271, 0.3082, 0.3132], ["Br", "1a", 0.2334, 0.8283, 0.3204], ["Br", "1a", 0.2405, 0.3084, 0.835]], "relaxed_in": "r²SCAN+U+rVV10 (U = 1 eV on V)", "starting_structure": "a calculated one, made by putting other elements into a structure from the Materials Project or the Crystallography Open Database and relaxing it with the learned potential PET-OMat"}, "values": {"mean_charges_e": {"V": 1.49, "Se": -0.83, "I": -0.43, "Br": -0.59}, "charges_of_unlike_sites_e": {"Br1": -0.63, "Br2": -0.57, "Br3": -0.58, "Br4": -0.57}, "mean_basin_volumes_Å3": {"V": 11.0, "Se": 31.2, "I": 39.4, "Br": 33.3}}, "ground_state": {"method": "r²SCAN+U+rVV10", "program": "our DFT code", "energy_above_hull_meV_per_atom": 70, "magnetic_order": "ferromagnetic"}, "notes_on_the_results": {"notes": ["The remaining notes are on the crystal's structure and ground state.", "The crystal's relaxation began in space group P3m1 with 11 atoms in the primitive cell, and didn't keep that symmetry."]}, "run_times": {"this_property": ["Our DFT code, r²SCAN+U+rVV10 single point with Bader charges (22 atoms, 64 k-points, spin-polarised): 7.6 min on 16 vCPUs (Intel Xeon)."]}}